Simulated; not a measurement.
{"formula": "MgPd8Sn2", "space_group": "Immm", "property": "Bader charges", "method": {"name": "r²SCAN, with Bader's analysis of the density", "program": "our DFT code", "known_error": "In our tests on over 100 crystals, our DFT code's and VASP's mean charges of an element differed by 0.01 e in the median, and by about 0.3 e at most, in perchlorates, where our DFT code's match a calculation with all the electrons."}, "notes": ["A Bader charge is not an oxidation state: in a salt it's usually smaller, and in an alloy it also counts how the atoms share the space.", "Our own script averages the atoms' charges, and gives any maximum of the density on a bond between two like atoms of a non-metal or metalloid to those atoms.", "Electrons between the atoms, as in an electride, count as an atom's unless the density has a maximum there.", "The values leave out spin–orbit coupling."], "values": {"mean_charges_e": {"Mg": 1.61, "Pd": -0.41, "Sn": 0.84}, "mean_basin_volumes_Å3": {"Mg": 5.5, "Pd": 18.1, "Sn": 15.5}}, "structure": {"cell": {"a": 4.144, "b": 7.244, "c": 12.082}, "sites": [["Mg", "2a", 0, 0, 0], ["Pd", "4h", 0, 0.2122, 0.5], ["Pd", "4j", 0.5, 0, 0.1504], ["Pd", "8l", 0, 0.2667, 0.1609], ["Sn", "4i", 0, 0, 0.318]], "relaxed_in": "r²SCAN", "starting_structure": "a calculated one from the Alexandria database"}, "ground_state": {"method": "r²SCAN", "program": "our DFT code", "energy_above_hull_meV_per_atom": 38, "magnetic_order": "none"}, "run_times": {"this_property": ["Our DFT code, r²SCAN single point with Bader charges (11 atoms, 480 k-points): 33 s on 4 vCPUs (AMD EPYC)."]}}